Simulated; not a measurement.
{"fragment": "AlH(CH3)", "formula": "AlCH4", "covered_by": "CH3*, 12 in the cell, or 8.6 a nm²", "face": "Al₃Ta(110)", "about": "Part of a network of reactions for the thermal atomic layer deposition of Al3Ta on itself. The slab was cut from the crystal at rev-vdW-DF2's lattice (a = 3.846, c = 8.550 Å), and is 8.1 Å thick, with its lowest 57% of atoms held and Al outermost. In rev-vdW-DF2 it had the lowest surface energy of 23 endings of 9 low-index faces that aren't polar, each in its smallest cell, at chemical potentials midway between those of the film's equilibria with its two neighbouring solids. In rev-vdW-DF2's tests of this slab with Cl, CO and an adatom, a finer k-mesh than the energies' moved an energy of adsorption by up to 0.01 eV (0.7%), a wider cell (where the site was the same) by 0.01 eV (0.6%), and more held layers by 0.04 eV (2.3%), where the percentages are of those energies' mean size.", "method": "Plane-wave PAW DFT in our DFT code. rev-vdW-DF2 made the structures and vibrations, from starts that learned potentials proposed, and r²SCAN+rVV10, optB88-vdW and RPBE are single points on those structures. optB88-vdW is close kin to rev-vdW-DF2, so their agreement shows little. RPBE has no dispersion, so it binds large fragments too weakly, to the slab and to each other. A star marks what is adsorbed. Energies are electronic, with no zero-point energy unless they say so. PET-MAD ran with D3 dispersion. The slab is Al66Ta18, with its lowest 48 atoms held, in a cell of 1.40 nm² by 25 Å, with a dipole correction. Its k-mesh is 2×2 shifted for structures and 3×3 for energies, which are extrapolated from a Gaussian smearing of 0.2 eV. Each energy had a search for lower electronic states. rev-vdW-DF2's also tested for a magnet, and the other methods have spin only where it found one. In a bond or a structure the slab's atoms are marked (s) and the layer's (l), and z is from the slab's highest atom under the layer alone. Atoms count as bonded within 1.22 times the sum of their covalent radii plus 0.1 Å, and hollows of different stacking aren't told apart. The layer's copies are spectators, and whatever the equation names is added to them. Every structure has that same count, which stay whole on the slab but are arranged anew, and its energy is taken against the layer alone, as its own search arranged it, which needn't be the lowest way. What is added can squeeze the spectators into the rest of a small cell, which can cost more than on a wide face at this coverage. Only a metal atom that is added, bare or in a complex, may bond to spectators, and not if one of its ligands is their like. Any other bond to one counts as another species, and so as another step. Whether such a layer would form, or last at a process's temperature, isn't tested here.", "the_layer_alone_in_rev-vdW-DF2": {"copies_by_their_bonds": {"C to 1 Al": 9, "C to 1 Al and 1 Ta; H to 1 Ta": 3}}, "known_errors": ["Against 9 binding energies of H, O and small molecules on Ru, Rh and Ir, derived from measurements, the mean absolute error was 0.33 eV (29% of the mean size) in rev-vdW-DF2, 0.49 (43%) in r²SCAN+rVV10, 0.33 (29%) in optB88-vdW and 0.29 (25%) in RPBE. In rev-vdW-DF2, all of them were too strong. RPBE's error is mostly that of NH₃ and two alkanes, which it binds too weakly or not at all. In rev-vdW-DF2, 7 differences between them of over 0.2 eV (0.61 on average) were 25% off, and 100% had the right sign. So rev-vdW-DF2 missed our pass mark (0.2 eV and 25%, with differences under 50% off and 85% right in sign). Trends between faces are barely tested. No measured case had a halogen, a precursor or a large ligand, or was on Mo or a compound.", "In all 26 whole reactions that were checked against tabulated enthalpies (of metal halides, carbonyls and RuO₄), all four methods put the way from the gaseous precursor to the film too far uphill, by a mean 1.6 to 1.9 eV a molecule (47% to 57% of the mean size). Their spread doesn't show this error, and how it's shared among the steps is unknown.", "That check is of clean faces. Among spectators only two values were checked, water's binding among O on Ru and CO's barrier to burning among O on Rh (with 0.44 of a layer, against the measured 0.5), and the mean absolute error was 0.18 eV (20% of the mean size) in rev-vdW-DF2, 0.33 (37%) in r²SCAN+rVV10, 0.18 (21%) in optB88-vdW and 0.27 (30%) in RPBE. These are too few for a pass.", "A lower arrangement may exist. A fragment that is no step's reactant has seldom had such a start.", "Of 161 random states and tops on covered faces, a search twice as long from another seed found one lower by over 0.1 eV for 29 (18%), by 1.12 eV at most, and only a higher one for 25. It found one for 1 of the 2 that had none.", "In 14 random cases with no spin in the narrower cells, VASP's r²SCAN+rVV10 gave the saddles' heights over their two ends within 0.008 eV of this program's on average (1.0% of their mean size), and 0.04 eV at worst."], "search": "The learned potential PET-MAD relaxed 68 starts, and then 32 changes to the lowest. Some were set aside, as a spectator rose out of contact with the slab (28 starts); it bonded to a spectator (18 starts); one of the slab's atoms left its site (16 starts). Another learned potential relaxed the lowest again. DFT relaxed 4 of the proposed structures.", "outcome": "No minimum was found in which it and the layer both stay whole, with no bond between them that would count as another species. In rev-vdW-DF2 the lowest of the starts that broke gave Al(CH3)* + H*, and didn't leave the layer and the slab as they were.", "run_times": ["a search for a fragment's layers with the learned potential PET-MAD (172 atoms): 5,309 s on 16 vCPUs (AMD EPYC).", "anneals by molecular dynamics, and relaxations with a learned potential, and not DFT (132 atoms): 122 s on one shared H100.", "relaxations with a learned potential, and not DFT, 2 runs (132 to 138 atoms): 1 s each on one shared H100.", "rev-vdW-DF2 relaxation of a slab in our DFT code, 8 runs (132 to 138 atoms): 141 to 599 s each on 16 vCPUs (AMD EPYC, Intel Xeon).", "rev-vdW-DF2 single point on a slab in our DFT code, with a search for lower electronic states, 2 runs (132 atoms): 26 to 332 s each on 16 vCPUs (AMD EPYC).", "a search for a fragment's poses with the learned potential PET-MAD (90 atoms): 188 s on 16 vCPUs (AMD EPYC).", "a search for a fragment's poses among spectators with the learned potential PET-MAD (138 atoms): 826 s on 16 vCPUs (AMD EPYC).", "r²SCAN+rVV10 single point on a slab in our DFT code, with a search for lower electronic states (132 atoms): 181 s on 16 vCPUs (AMD EPYC).", "optB88-vdW single point on a slab in our DFT code, with a search for lower electronic states (132 atoms): 86 s on 16 vCPUs (AMD EPYC).", "RPBE single point on a slab in our DFT code, with a search for lower electronic states (132 atoms): 79 s on 16 vCPUs (AMD EPYC)."]}